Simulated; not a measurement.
{"formula": "Ba2PuTaO6", "space_group": "C2/m", "property": "relaxed structure and formation energy", "method": {"name": "r²SCAN+U (U = 1 eV on Pu)", "program": "dft", "known_error": "On 18 oxides and halides of Np and Pu in our tests, each left out of the fit of its elements' energies, it missed measured formation enthalpies by 0.04 eV per atom on average, but, partly against estimated enthalpies, it put some halides 0.05 to 0.27 too low."}, "notes": ["A learned potential took the relaxation's first steps, and DFT finished it. No distortion of lower symmetry was looked for, except any that an order of spins or orbitals brings, so the crystal may be unstable against one.", "The values with spin–orbit coupling rest on a further run, with no atom moved and the spins started along c. All the others leave it out.", "The hull is built from a list of measured and predicted phases of these elements, in the same method. Most of those were relaxed by a learned potential and then loosely by DFT, which in a few left the potential's cell as it was.", "The energies of the metals with a U, and of O₂, F₂ and Cl₂, each have a shift that is fitted to measured formation enthalpies.", "The density takes Pu's mass number as 244.", "A label such as O1 counts that element's sites, in the structure's order.", "The formation energy is relative to bcc Ba, Pu's fitted energy, bcc Ta and O₂'s fitted energy.", "The moments on plutonium are the spins alone, without the orbital moment, which opposes the spin and is usually as large or larger. The real moments on plutonium, and their order, may be quite different, or they may vanish. With five 5f electrons plutonium's real moment is about 1 μB at most, and with six it is zero, so a larger spin here doesn't mean a larger real moment.", "Plutonium has no stable isotope, so this crystal is radioactive.", "Its gap is called direct or indirect in the zone of the magnetic cell, which is twice as large as the crystal's primitive cell and folds its bands.", "The formation energy isn't corrected for spin–orbit coupling.", "In our tests on NpO₂ and PuO₂, the gap in r²SCAN+U was 0.9 to 1.4 eV too narrow (against the measured gaps in McCleskey et al., J. Appl. Phys. 113, 013515, 2013).", "With spin–orbit coupling a gap in r²SCAN+U is usually too narrow, so it needn't be nearer the real one than the gap without.", "r²SCAN+U can choose the wrong magnetic order, or give one to a crystal that really has none."], "caution": "Some of these results are doubtful; see the notes after them.", "structure": {"cell": {"a": 10.496, "b": 6.026, "c": 6.093, "beta": 125.04}, "sites": [["Ba", "4i", 0.2487, 0, 0.7438], ["Pu", "2a", 0, 0, 0], ["Ta", "2d", 0, 0.5, 0.5], ["O", "4i", 0.2714, 0, 0.2109], ["O", "8j", 0.0327, 0.2664, 0.3038]], "relaxed_in": "r²SCAN+U (U = 1 eV on Pu)", "before_relaxation": {"source": "a calculated one from the Open Quantum Materials Database", "space_group": "C2/m", "cell": {"a": 10.482, "b": 6.052, "c": 6.136, "beta": 125.35}, "sites": [["Ba", "4i", 0.2484, 0, 0.7435], ["Pu", "2a", 0, 0, 0], ["Ta", "2d", 0, 0.5, 0.5], ["O", "4i", 0.2702, 0, 0.2036], ["O", "8j", 0.036, 0.2666, 0.308]]}}, "values": {"formation_energy_eV_per_atom": -3.412, "energy_above_hull_meV_per_atom": 0, "band_gap_eV": 1.72, "gap_is_direct": true, "least_direct_gap_eV": 1.72, "density_g_per_cm3": 8.37, "volume_Å3_per_atom": 15.78, "magnetic_order": "antiferromagnetic", "kind_of_order_is_decided_in_this_method": true, "net_moment_μB_per_formula_unit": 0.0, "band_gap_with_spin_orbit_eV": 1.24, "dimensions_of_bonding": 3, "is_polar": false, "nearest_neighbours_Å": {"Ta–O": 2.0, "Pu–O": 2.32, "Ba–O": 2.72}, "neighbours": {"Ba": "12 O at 2.72 to 3.39 Å [distorted BaO₁₂ cuboctahedron]", "Pu": "6 O (4 at 2.32 and 2 at 2.36 Å) [PuO₆ octahedron]", "Ta": "6 O at 2.00 Å [TaO₆ octahedron]", "O1": "1 Ta at 2.00 Å, 1 Pu at 2.36 Å and 3 Ba (1 at 2.72 and 2 at 3.04 Å)", "O2": "1 Ta at 2.00 Å, 1 Pu at 2.32 Å and 4 Ba (2 at 2.82 to 2.84 and 2 at 3.23 to 3.29 Å)"}, "shortest_distances_of_other_pairs_Å": {"Ba–Ta": 3.69, "Ba–Pu": 3.71}, "lowest_mixture_of_other_formulas": [{"formula": "Ba4Ta2O9", "space_group": "P6_3/m", "share_of_atoms": 0.75, "formation_energy_eV_per_atom": -3.321, "structure_is_from": "the Materials Project"}, {"formula": "Pu2O3", "space_group": "Ia-3", "share_of_atoms": 0.25, "formation_energy_eV_per_atom": -3.512, "structure_is_from": "the Materials Project"}], "energy_above_that_mixture_meV_per_atom": -43}, "notes_on_the_results": {"notes": ["Through its 12 O, Ba shares faces with 6 Ba, 4 Pu and 4 Ta, and corners with 12 Ba. Through its 6 O, Pu shares faces with 8 Ba, and corners with 6 Ta. Through its 6 O, Ta shares faces with 8 Ba, and corners with 6 Pu.", "Another structure of this formula, one from the Materials Project in space group Fm-3m, lies 13 meV per atom above the crystal.", "The relaxed crystal is itself among the listed phases, one built by analogy with a form of Ba₂CeTaO₆.", "Occupations of the f shells' natural orbitals, out of 1 for each spin, with U = 1 eV on Pu: Pu, majority 1.00, 0.99 × 3, 0.98, 0.08 × 2 and minority 0.06, 0.05 × 2, 0.02 × 3, 0.00. These 5f orbitals are found without spin–orbit coupling, which would mix them, so the real states are combinations of them.", "The electrons with a U may settle in several states, and this is the lowest that a search found in this cell."]}, "run_times": {"relaxation_and_ground_state": ["The learned potential PET-OMat, first guess at the structure, which DFT may not use (10 atoms): 10 s on 4 vCPUs (AMD EPYC).", "r²SCAN+U single point, 9 runs (spin-polarised): from 38 s (10 atoms, 72 k-points, light settings) to 1.7 min (20 atoms, 36 k-points, light settings) on 4 vCPUs (Intel Xeon), summing to 10 min.", "r²SCAN+U single point, 4 runs (spin-polarised): from 32 s (20 atoms, 32 k-points, light settings) to 63 s (20 atoms, 108 k-points) on 16 vCPUs (Intel Xeon), summing to 3.1 min.", "r²SCAN+U search for the lowest filling of the orbitals, 2 runs (spin-polarised, light settings): 36 s (10 atoms, 16 k-points) and 45 s (20 atoms, 15 k-points) on 4 vCPUs (Intel Xeon).", "r²SCAN+U relaxation (10 atoms, 4×4×4 k-mesh, spin-polarised, 8 steps): 81 s on 16 vCPUs (Intel Xeon).", "r²SCAN+U single point with band energies, 3 runs (20 atoms, spin-polarised): from 29 s (24 k-points, bands at 11 k-points) to 91 s (108 k-points, bands at 77 k-points) on 16 vCPUs (Intel Xeon), summing to 2.7 min.", "r²SCAN+U+SOC single point with band energies, 2 runs (20 atoms, 24 k-points): 1.9 min (bands at 11 k-points) and 23 min (with a search for the band edges over many further k-points) on 16 vCPUs (Intel Xeon).", "Together these used 9.4 vCPU-hours."]}}